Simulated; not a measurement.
{"formula": "Mg4Zn3Ga", "space_group": "R-3m", "property": "plasma frequency and Fermi velocity", "method": {"name": "r²SCAN", "program": "The DFT code and BoltzTraP2 26.3.1", "known_error": "In our tests on 28 metals, its plasma frequencies missed the measured ones by 13% in the median and were mostly too high, most of all in the magnets Fe and FeSn, at 1.7 and 2.6 times the measured."}, "notes": ["BoltzTraP2 interpolated the bands from 2891 irreducible k-points. The sums over the Fermi surface are at 300 K, without spin–orbit coupling. The plasma frequency is Drude's, unscreened. All electrons are taken to have one mean free path λ, which isn't calculated. Correlations that make electrons heavier are left out."], "values": {"plasma_frequency_eV": 8.52, "rms_fermi_velocity_1e5_m_per_s": 12.9, "resistivity_times_mean_free_path_1e-16_ohm_m2": 8.98, "lowest_plasma_frequency_eV": 8.51, "highest_plasma_frequency_eV": 8.54, "resistivity_times_mean_free_path_along_best_axis_1e-16_ohm_m2": 8.97, "resistivity_times_mean_free_path_along_worst_axis_1e-16_ohm_m2": 8.98}, "structure": {"cell": {"a": 4.647, "c": 22.696}, "sites": [["Mg", "6c", 0, 0, 0.1244], ["Mg", "6c", 0, 0, 0.3745], ["Zn", "3a", 0, 0, 0], ["Zn", "6c", 0, 0, 0.2513], ["Ga", "3b", 0, 0, 0.5]], "relaxed_in": "r²SCAN", "starting_structure": "a calculated one from the Alexandria database"}, "ground_state": {"method": "r²SCAN", "program": "dft", "energy_above_hull_meV_per_atom": 75, "magnetic_order": "none"}, "notes_on_the_results": {"notes": ["The plasma frequency is 8.51 eV in the ab plane and 8.54 along c, with a root mean square of 8.52. On their own k-mesh, these sums have 0.29 states per eV and atom at the Fermi level.", "The resistivity times λ is 8.97 × 10⁻¹⁶ Ω m² in the ab plane and 8.98 along c, with a harmonic mean of 8.98."]}, "run_times": {"this_property": ["r²SCAN single point with band energies, 2 runs (8 atoms, 338 k-points): 12 s (bands at 58 k-points) and 16 s (bands at 144 k-points) on 4 vCPUs (AMD EPYC).", "r²SCAN single point with band energies, 8 runs (8 atoms, 338 k-points): from 10 s (bands at 396 k-points) to 19 s (bands at 1,446 k-points) on 16 vCPUs (AMD EPYC), summing to 1.9 min.", "BoltzTraP2, band interpolation and Boltzmann transport, 5 runs (8 atoms, 7 bands): from 15 s (58 irreducible k-points) to 58 s (2,891 irreducible k-points) on 4 vCPUs, summing to 2.1 min.", "Together these used 40 vCPU-minutes."]}}